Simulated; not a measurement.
{"material": "amorphous SiO₂/largely crystalline HfO₂ with an oxide layer of 75% Al and 25% Li", "family": "dipole layers between amorphous silica and largely crystalline hafnia", "design": {"dopant": "Al", "codopant": "Li", "share": 25}, "added_cations_1e14_per_cm2": {"Al": 5.44, "Li": 1.81}, "method": "Learned potentials made this structure. NEP89 quenched the two films, and PET-MAD relaxed them, and then, with every mass set to 25 u, melted the middle of the stack at 5000 K, held it at 3200 K for 4.5 ps, cooled it to 1400 K in 9 ps and then to 100 K, and relaxed it. r²SCAN at 500 eV (PAW, Γ point, dipole correction) then relaxed it for up to 12 steps, towards 0.12 eV/Å. Atoms tagged 0 stayed where the potentials put them, and those tagged 2 moved as one body. The undoped stacks' and crystalline oxides' values were calculated beforehand in the DFT code, with the same PAW files. A threshold shift is the vacuum step of a blank, which is the same stack with a layer of HfO₂, less this stack's.", "check_against_measurements": "This method missed its check: for six elements, differences between mean shifts were 0.32 V off, where 0.25 was allowed and predicting no change gives 0.44. That supports a large change's direction, and not its size. The other quantities are unchecked. Measured with Al alone, in other stacks: +40 mV for each 10¹⁴/cm² (Suarez-Segovia et al., IEEE Electron Device Letters), and +0.12 V for 0.56 nm of its oxide (Zheng et al., IEEE Transactions on Electron Devices, 2022). No measured shift was compared for Li.", "limits": "There is no silicon channel, gate metal or fixed charge, and the layer was put at the interface by hand. The potentials have no explicit long-range electrostatics. PET-MAD's energies favour large dipoles more than r²SCAN's do, so it probably exaggerates differences between layers. The slab's free faces can set its gap. The melt's height is fixed by an assumed volume for each oxide, which the added thickness mostly repeats.", "note": "This is one small glass. Its step scatters from glass to glass by 0.6 to 1.2 V, depending on the layer, so only the mean of many is a prediction. A state's shares are as the DFT code divides it among the atoms, and another division would give other shares.", "zero_of_the_shifts": "The blank only adds HfO₂ to HfO₂, which should shift nothing, yet its vacuum step lies 0.26 ± 0.05 V from that of the stack with no layer, for an unknown cause. So the zero of these shifts is unsure by about that much, and those from the blank were mostly more negative than the measured ones.", "threshold_shift_of_all_cells_V": {"mean": -0.305, "standard_error": 0.081, "cells": 128, "mean_from_the_stack_with_no_layer": -0.041}, "r2SCAN": {"vacuum_step_hafnia_less_silica_eV": -1.719, "slab_gap_eV": 4.087, "highest_filled_state_shares": {"Si": 0.03, "O": 0.95, "Hf": 0.0, "Al": 0.01, "Li": 0.0}, "lowest_empty_state_shares": {"Si": 0.0, "O": 0.4, "Hf": 0.6, "Al": 0.0, "Li": 0.0}, "threshold_shift_V": -0.147, "largest_force_left_eV_per_angstrom": 0.119, "dopants": {"Al": {"effective_coordination_number": 4.36, "oxygen_bond_angstrom": 1.813, "share_of_its_oxygens_on_Si": 0.52, "share_of_its_oxygens_on_Hf": 0.61}, "Li": {"effective_coordination_number": 3.62, "oxygen_bond_angstrom": 2.082, "share_of_its_oxygens_on_Si": 0.44, "share_of_its_oxygens_on_Hf": 0.56}}, "Si_O_Si_bridges": 40, "oxygens_on_one_Si": 16, "O_O_bonds": 0}, "structure_from_the_learned_potentials": {"cell_angstrom": [10.5, 10.5, 28.0], "elements": "Si O O O O Si O Si O O O O O O O O Si O O O O Si Si O Si Si Si Si O O O O O O O O O Si O O O Si Si O O O Si O Si Si Si Si O O Si O O O O O O O Si Si O O Si Si O Si O O O O O O O Hf O O O O O O Hf Hf Hf Hf Hf Hf Hf O O Hf Hf Hf Hf Hf Hf Hf Hf Hf Hf O O O O O Hf O O O Hf O O Hf O O O O O O O O O O O O O Hf O O Hf O O O O O Hf O O O O O O Al O Al O O Al Li O Al O Al O O Al O Li O", "tags": "000001100110010111111111100010001000000110111110011101001001010011111110221112121112121112222121111112212212211121221112221222122211222211122112111111111111111111", "positions_angstrom": [[9.438, 1.567, 7.232], [3.667, 6.087, 7.391], [10.252, 8.343, 5.611], [7.912, 2.169, 7.385], [0.241, 3.894, 8.513], [2.201, 8.469, 13.538], [9.507, 1.345, 13.521], [0.986, 3.529, 7.14], [6.335, 0.138, 7.146], [4.521, 6.184, 13.844], [4.849, 0.521, 11.298], [3.45, 8.221, 8.915], [4.907, 9.695, 5.254], [0.369, 0.841, 11.143], [9.073, 8.654, 8.111], [3.688, 5.716, 11.356], [9.728, 5.148, 12.372], [7.344, 10.403, 10.628], [10.445, 5.09, 10.924], [5.144, 10.32, 13.877], [3.3, 9.172, 12.556], [5.136, 5.525, 10.651], [7.417, 8.981, 11.406], [2.226, 8.401, 15.18], [9.737, 4.746, 9.473], [6.342, 1.71, 7.502], [2.511, 9.424, 8.325], [1.383, 8.343, 5.815], [1.949, 1.693, 12.99], [2.467, 2.821, 7.262], [5.47, 8.047, 7.195], [5.261, 2.635, 6.685], [6.331, 5.648, 11.807], [9.355, 0.16, 6.451], [1.267, 4.969, 6.466], [10.402, 2.577, 6.376], [9.43, 6.233, 8.851], [3.481, 10.419, 5.666], [10.253, 1.352, 8.626], [1.86, 10.417, 9.392], [5.331, 6.583, 9.429], [2.72, 5.62, 6.145], [5.226, 1.175, 14.759], [8.342, 4.019, 9.667], [5.992, 1.645, 9.118], [5.876, 8.682, 11.896], [3.263, 5.765, 12.935], [7.583, 8.795, 5.866], [6.082, 9.27, 6.331], [6.268, 1.146, 10.634], [4.794, 9.785, 12.407], [9.279, 7.805, 9.42], [2.229, 6.995, 5.381], [10.289, 9.028, 10.048], [9.071, 9.065, 6.522], [2.196, 9.582, 5.096], [1.744, 5.834, 15.961], [1.453, 8.596, 7.421], [3.56, 4.339, 5.478], [7.996, 7.824, 10.42], [3.37, 10.364, 7.307], [0.892, 9.538, 13.541], [4.518, 7.212, 8.204], [3.714, 2.834, 6.165], [9.474, 6.67, 12.9], [5.53, 4.074, 10.134], [2.646, 2.778, 13.967], [8.641, 7.809, 13.75], [4.936, 0.91, 16.321], [0.247, 0.12, 9.737], [6.898, 2.282, 11.614], [3.457, 1.497, 5.235], [0.319, 9.827, 20.877], [3.823, 2.053, 21.086], [0.031, 4.352, 13.503], [1.752, 2.866, 15.363], [7.608, 1.102, 17.748], [7.322, 0.581, 22.466], [5.426, 3.524, 19.266], [7.318, 9.827, 20.879], [0.839, 0.133, 16.433], [4.327, 6.163, 17.744], [1.971, 5.92, 18.682], [5.57, 6.988, 22.897], [8.998, 2.524, 17.531], [3.821, 0.579, 22.465], [1.783, 2.152, 17.387], [7.212, 9.92, 18.753], [0.348, 4.581, 15.418], [2.07, 8.418, 21.362], [9.071, 3.171, 21.382], [9.068, 4.545, 22.851], [2.071, 1.731, 22.901], [8.828, 7.469, 17.126], [5.57, 8.418, 21.362], [0.562, 9.898, 18.437], [3.909, 9.788, 18.744], [8.181, 2.707, 13.786], [2.475, 7.23, 17.15], [3.674, 4.546, 18.775], [5.676, 2.21, 17.682], [7.319, 5.837, 22.476], [3.82, 5.838, 22.476], [5.635, 8.462, 19.236], [9.069, 6.986, 22.897], [5.569, 9.792, 22.829], [7.103, 8.672, 17.208], [2.068, 4.545, 22.85], [5.571, 3.17, 21.382], [8.38, 4.215, 12.297], [3.723, 3.057, 17.38], [2.455, 0.599, 18.456], [0.32, 5.837, 22.475], [2.083, 6.923, 13.039], [3.818, 4.578, 20.896], [0.321, 0.581, 22.465], [9.106, 3.157, 15.571], [9.454, 8.366, 15.091], [10.451, 1.358, 18.345], [0.319, 4.579, 20.895], [5.57, 4.546, 22.85], [7.32, 4.579, 20.896], [2.161, 8.633, 19.107], [0.32, 2.056, 21.086], [9.073, 9.79, 22.83], [2.069, 6.987, 22.895], [4.158, 2.284, 14.236], [3.82, 7.301, 21.08], [0.319, 7.3, 21.078], [9.07, 8.416, 21.362], [9.128, 9.135, 18.874], [9.079, 3.58, 19.236], [2.072, 3.17, 21.382], [9.071, 1.73, 22.904], [7.32, 7.3, 21.079], [7.322, 2.055, 21.087], [1.982, 3.358, 19.234], [5.448, 0.62, 18.957], [0.216, 4.971, 18.937], [5.573, 1.73, 22.904], [2.071, 9.792, 22.83], [0.461, 8.218, 17.117], [6.975, 6.274, 17.18], [3.815, 9.826, 20.877], [8.38, 9.04, 12.71], [5.638, 7.469, 17.586], [0.344, 3.723, 17.319], [0.581, 9.186, 15.458], [4.148, 8.545, 17.168], [9.202, 5.726, 16.022], [6.229, 5.908, 13.585], [7.337, 4.72, 18.994], [2.718, 4.284, 13.351], [7.139, 3.945, 10.93], [9.386, 6.37, 18.678], [0.455, 0.713, 12.872], [6.902, 4.558, 14.527], [7.152, 3.601, 17.237], [7.536, 4.938, 16.099], [6.72, 1.732, 14.625], [2.469, 1.278, 11.111], [7.239, 7.2, 14.223]]}, "structure_after_r2SCAN": {"cell_angstrom": [10.5, 10.5, 28.0], "elements": "Si O O O O Si O Si O O O O O O O O Si O O O O Si Si O Si Si Si Si O O O O O O O O O Si O O O Si Si O O O Si O Si Si Si Si O O Si O O O O O O O Si Si O O Si Si O Si O O O O O O O Hf O O O O O O Hf Hf Hf Hf Hf Hf Hf O O Hf Hf Hf Hf Hf Hf Hf Hf Hf Hf O O O O O Hf O O O Hf O O Hf O O O O O O O O O O O O O Hf O O Hf O O O O O Hf O O O O O O Al O Al O O Al Li O Al O Al O O Al O Li O", "tags": "000001100110010111111111100010001000000110111110011101001001010011111110221112121112121112222121111112212212211121221112221222122211222211122112111111111111111111", "positions_angstrom": [[9.438, 1.567, 7.232], [3.667, 6.087, 7.391], [10.252, 8.343, 5.611], [7.912, 2.169, 7.385], [0.241, 3.894, 8.513], [2.227, 8.44, 13.448], [9.5, 1.309, 13.506], [0.986, 3.529, 7.14], [6.335, 0.138, 7.146], [4.552, 6.19, 13.784], [4.865, 0.504, 11.282], [3.45, 8.221, 8.915], [4.907, 9.695, 5.254], [0.321, 0.823, 11.123], [9.073, 8.654, 8.111], [3.734, 5.711, 11.299], [9.776, 5.127, 12.339], [7.361, 10.407, 10.62], [10.467, 5.103, 10.884], [5.193, 10.235, 13.839], [3.316, 9.156, 12.469], [5.179, 5.505, 10.603], [7.43, 8.97, 11.369], [2.289, 8.38, 15.084], [9.737, 4.747, 9.456], [6.342, 1.71, 7.502], [2.511, 9.424, 8.325], [1.383, 8.343, 5.815], [1.962, 1.662, 12.902], [2.467, 2.821, 7.262], [5.47, 8.047, 7.195], [5.261, 2.635, 6.685], [6.377, 5.607, 11.768], [9.355, 0.16, 6.451], [1.267, 4.969, 6.466], [10.402, 2.577, 6.376], [9.43, 6.233, 8.851], [3.481, 10.419, 5.666], [10.253, 1.352, 8.626], [1.861, 10.418, 9.399], [5.366, 6.574, 9.397], [2.72, 5.62, 6.145], [5.216, 1.083, 14.731], [8.356, 4.004, 9.674], [6.003, 1.641, 9.12], [5.89, 8.644, 11.834], [3.306, 5.745, 12.871], [7.583, 8.795, 5.866], [6.082, 9.27, 6.331], [6.278, 1.143, 10.629], [4.819, 9.746, 12.358], [9.296, 7.796, 9.407], [2.229, 6.995, 5.381], [10.317, 9.002, 10.033], [9.071, 9.065, 6.522], [2.196, 9.582, 5.096], [1.785, 5.828, 15.864], [1.453, 8.596, 7.421], [3.56, 4.339, 5.478], [8.003, 7.816, 10.389], [3.37, 10.364, 7.307], [0.919, 9.514, 13.469], [4.518, 7.212, 8.204], [3.714, 2.834, 6.165], [9.502, 6.646, 12.864], [5.567, 4.05, 10.105], [2.694, 2.735, 13.865], [8.668, 7.789, 13.696], [4.849, 0.824, 16.282], [0.235, 0.107, 9.72], [6.897, 2.272, 11.64], [3.457, 1.497, 5.235], [0.404, 9.797, 20.744], [3.908, 2.023, 20.952], [0.185, 4.362, 13.4], [1.812, 2.841, 15.259], [7.674, 1.068, 17.619], [7.407, 0.551, 22.333], [5.505, 3.475, 19.132], [7.403, 9.797, 20.746], [0.963, 0.114, 16.327], [4.408, 6.135, 17.626], [2.052, 5.879, 18.557], [5.655, 6.958, 22.764], [9.064, 2.492, 17.407], [3.906, 0.55, 22.332], [1.862, 2.102, 17.272], [7.294, 9.891, 18.624], [0.414, 4.558, 15.318], [2.155, 8.388, 21.229], [9.156, 3.142, 21.248], [9.154, 4.516, 22.718], [2.157, 1.701, 22.768], [8.897, 7.436, 17.022], [5.656, 8.388, 21.228], [0.641, 9.871, 18.34], [3.996, 9.784, 18.596], [8.134, 2.638, 13.729], [2.556, 7.212, 17.051], [3.751, 4.513, 18.645], [5.747, 2.168, 17.554], [7.405, 5.808, 22.343], [3.905, 5.808, 22.342], [5.708, 8.434, 19.102], [9.155, 6.957, 22.764], [5.654, 9.762, 22.695], [7.179, 8.648, 17.084], [2.153, 4.516, 22.717], [5.656, 3.14, 21.249], [8.442, 4.173, 12.296], [3.794, 3.046, 17.251], [2.512, 0.578, 18.395], [0.405, 5.807, 22.342], [2.113, 6.89, 12.962], [3.903, 4.548, 20.763], [0.406, 0.551, 22.332], [9.13, 3.166, 15.452], [9.502, 8.346, 15.022], [10.504, 1.31, 18.216], [0.404, 4.549, 20.762], [5.655, 4.516, 22.717], [7.406, 4.55, 20.762], [2.263, 8.595, 18.966], [0.406, 2.026, 20.953], [9.158, 9.76, 22.696], [2.154, 6.957, 22.762], [4.188, 2.188, 14.131], [3.906, 7.271, 20.947], [0.404, 7.271, 20.945], [9.156, 8.387, 21.229], [9.201, 9.1, 18.776], [9.158, 3.543, 19.11], [2.157, 3.14, 21.248], [9.156, 1.7, 22.77], [7.405, 7.271, 20.946], [7.407, 2.026, 20.954], [2.06, 3.325, 19.112], [5.538, 0.599, 18.854], [0.3, 4.928, 18.811], [5.658, 1.7, 22.771], [2.156, 9.763, 22.697], [0.529, 8.206, 17.015], [7.048, 6.242, 17.085], [3.901, 9.796, 20.744], [8.396, 9.027, 12.67], [5.714, 7.446, 17.457], [0.414, 3.668, 17.2], [0.644, 9.161, 15.374], [4.232, 8.516, 17.034], [9.264, 5.696, 15.922], [6.257, 5.892, 13.54], [7.382, 4.649, 18.877], [2.82, 4.241, 13.27], [7.163, 3.939, 10.938], [9.491, 6.344, 18.566], [0.453, 0.702, 12.839], [6.901, 4.523, 14.46], [7.219, 3.574, 17.142], [7.603, 4.903, 16.003], [6.708, 1.682, 14.696], [2.492, 1.132, 11.041], [7.272, 7.176, 14.178]]}, "run_times": ["melt and quench of 2 cells with the learned potential PET-MAD, 64 runs (162 atoms): 2,732 to 5,122 s each on 4 vCPUs (AMD EPYC, Intel Xeon).", "r²SCAN relaxation, 128 runs (162 atoms): 128 to 1,038 s each on 16 vCPUs (AMD EPYC, Intel Xeon).", "HSE06 single point, 4 runs (162 atoms): 562 to 957 s each on 16 vCPUs (AMD EPYC, Intel Xeon)."]}